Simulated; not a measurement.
{"formula": "La2CuPdO6", "space_group": "P2_1/c", "property": "magnetic ordering temperature, exchange couplings and magnons", "method": {"name": "r²SCAN+U (U = 3 eV on Cu) fit to collinear orders' energies, with a classical Monte Carlo", "program": "The DFT code and UppASD 6.0.2", "known_error": "Our tests had too few crystals with such spins to give its error."}, "notes": ["The couplings are from the energies of collinear orders, with the relaxed crystal held. 17 runs were made, in cells of up to 40 atoms. The k-meshes have 18 to 36 points.", "The magnons are from linear spin-wave theory without anisotropy.", "Without a U, this fit gave KCuF₃ five times its measured temperature, so with spins on Cu its temperatures may be far too high.", "The Curie–Weiss temperature is much rougher than an ordering temperature, and can have the wrong sign where couplings compete.", "A coupling's neighbours are the number of such pairs that an atom of its first site has, on average.", "With the same couplings, quantum spins S would have mean-field and Curie–Weiss temperatures (S + 1)/S times as large as these classical ones.", "With a U the couplings and magnons may still be too strong. Classical spins order too low, which can hide that in the temperature.", "The remaining notes are on the crystal's structure and ground state.", "In our tests on ten oxides and oxychlorides of divalent Cu, the gap in r²SCAN with a U missed measured ones by 0.4 eV on average, and was from 1.0 too narrow to 0.4 too wide.", "r²SCAN+U can choose the wrong magnetic order, or give one to a crystal that really has none.", "Where Cu is beyond divalent, the gap and the moments can be false: r²SCAN with a U gave both to LaCuO₃, whose films are paramagnetic metals (Wang et al., arXiv:2504.07369, 2025)."], "values": {"neel_temperature_K": 29, "mean_field_temperature_K": 44, "curie_weiss_temperature_K": -32, "model_keeps_the_order": true, "magnon_bandwidth_meV": 25, "fastest_magnon_speed_km_per_s": 16, "slowest_magnon_speed_km_per_s": 4.9, "mean_spins_with_what_they_induce_μB": {"Cu": 1.0}, "chief_couplings": [{"pair": "Cu–Cu", "distance_Å": 5.46, "neighbours": 2, "spins": "opposed", "J_meV": -1.55}, {"pair": "Cu–Cu", "distance_Å": 5.5, "neighbours": 2, "spins": "parallel", "J_meV": 0.42}, {"pair": "Cu–Cu", "distance_Å": 5.64, "neighbours": 4, "spins": "opposed", "J_meV": 0.03}, {"pair": "Cu–Cu", "distance_Å": 5.69, "neighbours": 4, "spins": "parallel", "J_meV": 0.2}, {"pair": "Cu–Cu", "distance_Å": 7.75, "neighbours": 2, "spins": "opposed", "J_meV": -3.3}, {"pair": "Cu–Cu", "distance_Å": 8.27, "neighbours": 2, "spins": "opposed", "J_meV": -0.11}]}, "structure": {"cell": {"a": 5.462, "b": 5.496, "c": 9.961, "beta": 123.91}, "sites": [["La", "4e", 0.2603, 0.0416, 0.7485], ["Cu", "2a", 0, 0, 0], ["Pd", "2d", 0.5, 0, 0.5], ["O", "4e", 0.1834, 0.0103, 0.2623], ["O", "4e", 0.2536, 0.7106, 0.0466], ["O", "4e", 0.3365, 0.2076, 0.0473]], "relaxed_in": "r²SCAN+U (U = 3 eV on Cu)", "starting_structure": "a calculated one from the Alexandria database"}, "ground_state": {"method": "r²SCAN+U", "program": "dft", "energy_above_hull_meV_per_atom": 0, "magnetic_order": "antiferromagnetic"}, "notes_on_the_results": {"notes": ["They are fitted to E = −Σ J e·e over pairs of unit vectors, so a positive J favours parallel spins. There are 6 couplings, out to 8.3 Å, which take in those of longer bonds. The fit has no separate term for one bond within that reach. The fit misses the energies by 0.02 meV per spin, where those energies span 11 meV per spin.", "All of one atom's couplings add up to: Cu +11.5 meV. In such a sum each counts as positive where it favours this order. In the model, parallel spins lie 9.8 meV per spin above this order, with the structure held.", "In the model this order is stable against every small turn, so no spiral, canting or other order lies lower."]}, "run_times": {"this_property": ["r²SCAN+U single point, 16 runs (spin-polarised): from 11 s (20 atoms, 36 k-points) to 49 s (40 atoms, 3×3×3 k-mesh) on 16 vCPUs (AMD EPYC), summing to 7.5 min.", "r²SCAN+U single point (20 atoms, 36 k-points, spin-polarised): 21 s on 4 vCPUs (AMD EPYC).", "UppASD, classical Heisenberg Monte Carlo temperature scan with the model's ground state and spin waves (4 spins and 32 couplings per cell, supercells of some thousands of spins): 27 s on 16 vCPUs (AMD EPYC).", "Together these used 2.1 vCPU-hours."]}}